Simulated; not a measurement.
{"formula": "La2Ni2Ge3", "space_group": "Cmcm", "property": "orbital make-up of the electronic states", "method": {"name": "r²SCAN, with Löwdin's projections of the states", "program": "our DFT code", "known_error": "In our tests on 61 crystals, our DFT code and VASP agreed within 0.05 eV on a centre and 1 point on a share nine times in ten, but another choice of orbitals often changes a share by 10 to 60% of itself, and typically moves a centre by 0.1 eV, or by 0.3 for an early metal's d and 0.7 for a metal's p."}, "notes": ["Our DFT code projects the states on free atoms' orbitals, made orthogonal by Löwdin's method, and our own script averages over energy, so counts and shares are approximate.", "A shell's centre is the mean energy of the middle 80% of its filled states, over all its element's atoms, and its marks are the means around their 10% and 90% points. Its count includes its share of the bonds, so a formally empty shell has one too.", "Energies are from the Fermi level, and states are counted down to −12 eV, or −17 for La 5d, Ge 4s and Ge 4p. A shell may have gaps between its marks, so its centre is a mean and needn't be a level. Weight in a distant band can pull a mark far out, and the centre too.", "Densities of states are of both spins, and are converged to about 5%, except beside narrow peaks and in dips. Those at the Fermi level are averaged over about 0.1 eV, so beside a steep edge they take in its tail.", "The rest of the states lies in shells that aren't named, such as most elements' outer s, or in no orbital, as between the atoms. Most metals' empty p shells aren't projected on, so their neighbours' counts and shares take in part of that weight.", "The d shell of La is wide enough to take in part of the neighbours' states, so its weight in the filled states and at the Fermi level can be too high.", "The f shell of La is empty in the free atom, so its count is mixed in from other states, and its weight in the filled states and at the Fermi level depends much on the projection."], "structure": {"cell": {"a": 4.366, "b": 18.402, "c": 6.858}, "sites": [["La", "4c", 0, 0.0529, 0.25], ["La", "4c", 0, 0.8387, 0.25], ["Ni", "8f", 0, 0.3008, 0.5556], ["Ge", "4c", 0, 0.2224, 0.25], ["Ge", "8f", 0, 0.4346, 0.0644]], "relaxed_in": "r²SCAN", "starting_structure": "a calculated one from the Alexandria database"}, "values": {"filled_shells": {"La 5d": {"electrons_per_atom": 2.3, "centre_eV": -2.64, "lower_mark_eV": -8.1, "upper_mark_eV": -0.5}, "La 4f": {"electrons_per_atom": 0.2, "centre_eV": -1.71, "lower_mark_eV": -5.0, "upper_mark_eV": -0.3}, "Ni 3d": {"electrons_per_atom": 8.9, "centre_eV": -1.66, "lower_mark_eV": -2.9, "upper_mark_eV": -0.8}, "Ge 4s": {"electrons_per_atom": 1.4, "centre_eV": -8.62, "lower_mark_eV": -10.3, "upper_mark_eV": -4.8}, "Ge 4p": {"electrons_per_atom": 2.9, "centre_eV": -2.8, "lower_mark_eV": -6.5, "upper_mark_eV": -0.8}}, "states_at_the_fermi_level_per_eV_per_atom": 0.42, "mean_states_per_eV_per_atom_in_ranges_from_the_fermi_level": {"−1.5 to 0 eV": 1.14, "−0.3 to 0 eV": 0.42, "0 to 0.3 eV": 0.64, "0 to 1.5 eV": 0.44}, "shares_at_the_fermi_level_percent": {"Ni 3d": 35, "La 5d": 32, "Ge 4p": 23, "La 4f": 3, "Ge 4s": 1, "the rest": 5}, "states_at_the_fermi_level_per_eV_per_atom_of_its_element": {"La 5d": 0.47, "La 4f": 0.051, "Ni 3d": 0.52, "Ge 4s": 0.013, "Ge 4p": 0.23}}, "ground_state": {"method": "r²SCAN", "program": "our DFT code", "energy_above_hull_meV_per_atom": 114, "magnetic_order": "none"}, "notes_on_the_results": {"notes": ["Within 1.5 eV of the Fermi level the density of states, per eV and atom and averaged over about 0.1 eV, is highest (2.26) at −1.35 eV. It stays above half of that from −2.33 to −0.73 eV, which reaches beyond those 1.5 eV. Within 1.5 eV of the Fermi level it is lowest (0.24) at +0.50 eV."]}, "run_times": {"this_property": ["Our DFT code, r²SCAN single point with density of states (14 atoms, 405 k-points, 2,560-point k-mesh for the density of states): 2.6 min on 16 vCPUs (Intel Xeon)."]}}